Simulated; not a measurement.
{"formula": "CoRhAs", "space_group": "F-43m", "property": "plasma frequency and Fermi velocity", "method": {"name": "r²SCAN", "program": "The DFT code and BoltzTraP2 26.3.1", "known_error": "In our tests on 28 metals, its plasma frequencies missed the measured ones by 13% in the median and were mostly too high, most of all in the magnets Fe and FeSn, at 1.7 and 2.6 times the measured."}, "notes": ["BoltzTraP2 interpolated the bands from 266 irreducible k-points. The sums over the Fermi surface are at 300 K, without spin–orbit coupling, averaged over magnetic domains. The plasma frequency is Drude's, unscreened. All electrons are taken to have one mean free path λ, which isn't calculated. Correlations that make electrons heavier are left out.", "These are the figures of the magnetic order that is given, and can change much with that order.", "The remaining notes are on the crystal's structure and ground state.", "r²SCAN puts the magnetic metals Cr, Fe and Co too low in energy beside many of their compounds, so one that has been made can seem unstable, most of all where that element is among its competing phases."], "caution": "The crystal's structure or ground state is in some doubt; see the notes after the results.", "structure": {"cell": {"a": 5.566}, "sites": [["Co", "4a", 0, 0, 0], ["Rh", "4b", 0.5, 0.5, 0.5], ["As", "4c", 0.25, 0.25, 0.25]], "relaxed_in": "r²SCAN", "starting_structure": "a calculated one from the Open Quantum Materials Database"}, "values": {"plasma_frequency_eV": 4.87, "rms_fermi_velocity_1e5_m_per_s": 5.74, "resistivity_times_mean_free_path_1e-16_ohm_m2": 12.2}, "ground_state": {"method": "r²SCAN", "program": "dft", "energy_above_hull_meV_per_atom": 153, "magnetic_order": "antiferromagnetic"}, "notes_on_the_results": {"notes": ["On their own k-mesh, these sums have 0.40 states per eV and atom at the Fermi level.", "The remaining notes are on the crystal's structure and ground state.", "Another structure of this formula, one built by analogy with a form of NiRhAs, in space group P4/nmm, lies 45 meV per atom below the crystal.", "Another structure of this formula, a measured one (COD 1008977) in space group Pnma, lies 39 meV per atom below the crystal.", "Only some starts reach its moments, and DFT often gives such a metal moments that the real one lacks, so this one's may not be real."]}, "run_times": {"this_property": ["r²SCAN single point with band energies, 3 runs (6 atoms, 2,916 k-points, spin-polarised): from 40 s (bands at 320 k-points) to 49 s (bands at 266 k-points) on 16 vCPUs (Intel Xeon), summing to 2.2 min.", "BoltzTraP2, band interpolation and Boltzmann transport, 2 runs (6 atoms, 8 bands): 7 s (266 irreducible k-points) and 11 s (98 irreducible k-points) on 4 vCPUs (AMD EPYC).", "Together these used 36 vCPU-minutes."]}}